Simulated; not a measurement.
{"formula": "Ru", "space_group": "P6_3/mmc", "property": "surface energy and work function", "of": {"face": "(1 0 -1 0)", "termination": "Ru, with Ru at 0.78 Å beneath it as cut"}, "method": {"name": "r²SCAN on a slab", "program": "dft", "known_error": "In our r²SCAN tests, work functions were 0.2 eV too low on average and up to 0.7 (37 faces of 16 crystals), and five elements' mean surface energies within 21% of measurement; compounds' are untested."}, "notes": ["The surface stress is rough: in our test on one face of a metal, it went from 0.8 to 1.9 N/m with the mesh and the thickness.", "The cut breaks 52.1 Ru–Ru (2.64 to 2.70 Å) bonds per nm², for the two new faces together.", "The slab is bare and stoichiometric. A learned potential (PET-OMat) chose its cut and starting positions, from which r²SCAN relaxed it. A reconstruction may have been missed, and no other thickness was tried."], "structure": {"cell": {"a": 2.704, "c": 4.261}, "sites": [["Ru", "2c", "1/3", "2/3", 0.25]], "relaxed_in": "r²SCAN", "starting_structure": "a measured one from the Crystallography Open Database", "slab": {"atoms": 14, "thickness_A": 16.4, "surface_cell": {"a": 2.7, "b": 4.26, "gamma": 90.0}}}, "values": {"surface_energy_J_per_m2": 3.19, "work_function_eV": 4.77, "tensile_surface_stress_averaged_over_directions_N_per_m": 2.8, "outer_atoms_move_out_from_slab_middle_A": {"Ru": -0.11}}, "measured": ["The measured work function is 5.4 eV, on the (0001) face (quoted by Jiang et al., arXiv:0901.1101, 2009).", "A measured value depends on the face, and on how clean and flat the surface was.", "Measured: work function 4.6 eV (single crystal, (10-10) face, recommended from several methods)."], "ground_state": {"method": "r²SCAN", "program": "dft", "energy_above_hull_meV_per_atom": 0, "magnetic_order": "none"}, "run_times": {"this_property": ["The learned potential PET-OMat, screening and relaxations of candidate slabs, 3 runs (at most 112 atoms): from 16 s (1 face) to 64 s (12 faces) on 16 vCPUs (AMD EPYC), summing to 1.7 min.", "r²SCAN relaxation in a fixed cell (8 atoms, 196 k-points, cell with vacuum, 4 steps): 13 s on 4 vCPUs (AMD EPYC).", "r²SCAN relaxation in a fixed cell, 2 runs (cell with vacuum): 22 s (14 atoms, 126 k-points, 3 steps) and 64 s (16 atoms, 112 k-points, 4 steps) on 16 vCPUs (AMD EPYC).", "r²SCAN single point, 4 runs: from 2 s (2 atoms, 6,400 k-points) to 21 s (2 atoms, 7,040 k-points) on 4 vCPUs (AMD EPYC), summing to 40 s.", "r²SCAN single point, 2 runs (cell with vacuum): 14 s (14 atoms, 260 k-points) and 31 s (16 atoms, 220 k-points) on 16 vCPUs (AMD EPYC).", "Together these used 65 vCPU-minutes.", "These runs were for 3 cuts of its faces together."]}}